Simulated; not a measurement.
{"formula": "FeRh5Zn2", "space_group": "I4/mmm", "property": "electric field gradients and quadrupole couplings", "method": {"name": "r²SCAN", "program": "dft", "known_error": "In our tests on 74 crystals, none a known magnet or with a U, 83 quadrupole couplings lay typically 10% from the measured ones, but small ones can be far off, and in four salts with nearly degenerate d orbitals Fe's Mössbauer splittings were mostly 1.6 to 3 times too large."}, "notes": ["The gradients are for atoms at rest. Vzz is the tensor's principal value of largest size. A coupling is the size of eQVzz/h, for the isotope's tabulated quadrupole moment Q (Stone, IAEA, INDC(NDS)-0833, 2021). A site's number counts its element's sites in the structure's order.", "The gradients are those of the magnetic state, whose order, uneven filling of the orbitals or slight distortion can give a site a gradient or an asymmetry that the structure's symmetry forbids. Where it makes a site's atoms differ, the largest is given. An NQR line leaves out the hyperfine field of that order, which would split it.", "The remaining notes are on the crystal's structure and ground state.", "r²SCAN puts the magnetic metals Cr, Fe and Co too low in energy beside many of their compounds, so one that has been made can seem unstable, most of all where that element is among its competing phases.", "r²SCAN can give a metal moments that are too large, or that the real one lacks, and can choose the wrong order."], "caution": "Some of these results are doubtful; see the notes after them.", "values": {"sites": {"Fe": {"Vzz_1e21_V_per_m2": -1.58, "asymmetry": 0.0}, "Rh1": {"Vzz_1e21_V_per_m2": -3.39, "asymmetry": 0.0}, "Rh2": {"Vzz_1e21_V_per_m2": 1.99, "asymmetry": 0.19}, "Zn": {"Vzz_1e21_V_per_m2": -1.24, "asymmetry": 0.0, "Vzz_axis": "along c", "isotope": "67Zn", "quadrupole_coupling_size_MHz": 3.66, "highest_NQR_line_MHz": 1.1}}}, "structure": {"cell": {"a": 3.892, "c": 14.198}, "sites": [["Fe", "2a", 0, 0, 0], ["Rh", "2b", 0, 0, 0.5], ["Rh", "8g", 0, 0.5, 0.1259], ["Zn", "4e", 0, 0, 0.2492]], "relaxed_in": "r²SCAN", "starting_structure": "a calculated one from the Alexandria database"}, "ground_state": {"method": "r²SCAN", "program": "dft", "energy_above_hull_meV_per_atom": 74, "magnetic_order": "antiferromagnetic"}, "notes_on_the_results": {"notes": ["At Fe, Rh1 and Rh2, a coarser mesh of k-points may change the gradient by up to a quarter, or by 0.04 × 10²¹ V/m² where it is small."]}, "run_times": {"this_property": ["r²SCAN single point with electric field gradients, 2 runs (16 atoms, spin-polarised): 29 s (400 k-points) and 38 s (864 k-points) on 16 vCPUs (AMD EPYC)."]}}